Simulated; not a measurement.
{"series": "Permittivity and gap: rock-salt MgO with 2 Be for Mg in 16 formula units, with its cations in a quasi-random order, as a (hkl) film at −2% biaxial strain", "what_changes": "the film's plane", "about": "These values are gathered from the members' own records, and the series may have further members that aren't given here. A pair of members is compared in the methods that have both. The methods disagree on it if two put it in opposite orders, each by more than any stated margin, and it's otherwise too close to tell if one is within that margin. Signs are counted likewise. A percentage is null where the mean size is within the margin. Agreement between methods doesn't show that they're right.", "quantities": [{"quantity": "1000 over the static permittivity normal to the film", "methods_and_checks": ["DFT in VASP at 0 K, in small ordered cells, from structures that the learned potential PET-MAD proposed. Each functional has its own relaxations. Of the checks against measurements that bear on such cells, r²SCAN+rVV10 passed 2 and missed 2, as the members' records say. It missed the check of changes with doping and alloying. A doped cell is one arrangement in one shape of cell, either of which can decide the sign of a change. Measured films of about Mg₁₃Be₃O₁₆ have a permittivity of 18 (Lee and others), nearly twice MgO's, which this method misses: r²SCAN+rVV10 gives about 9.6, against MgO's 9.5."], "members": [{"member": "(001)", "note": "By formal charges, its ions' shifts give a polarisation in µC/cm² of 19.2 in r²SCAN+rVV10, 18.6 in PBEsol and 17.9 in the LDA.", "r²SCAN+rVV10": 89.3, "PBEsol": 82.8, "LDA": 88.0}, {"member": "(111)", "note": "By formal charges, its ions' shifts give a polarisation in µC/cm² of 17.8 in r²SCAN+rVV10, 17.1 in PBEsol and 16.5 in the LDA.", "r²SCAN+rVV10": 108.6, "PBEsol": 101.5, "LDA": 104.8}], "agreement": {"margin": 0.8, "all methods": {"on_each_member's_sign": {"agree": 2, "disagree": 0}, "on_each_pair's_order": {"agree": 1, "disagree": 0}}, "PBEsol against r²SCAN+rVV10": {"on_each_member's_sign": {"agree": 2, "disagree": 0}, "on_each_pair's_order": {"agree": 1, "disagree": 0}, "mean_difference": -6.8, "mean_absolute_difference_as_percent_of_the_mean_size": 6.9, "mean_absolute_difference_in_changes_between_members_as_percent_of_their_mean_size": 3.1}, "LDA against r²SCAN+rVV10": {"on_each_member's_sign": {"agree": 2, "disagree": 0}, "on_each_pair's_order": {"agree": 1, "disagree": 0}, "mean_difference": -2.55, "mean_absolute_difference_as_percent_of_the_mean_size": 2.6, "mean_absolute_difference_in_changes_between_members_as_percent_of_their_mean_size": 13.0}}}, {"quantity": "1000 over the mean static permittivity", "methods_and_checks": ["DFT in VASP at 0 K, in small ordered cells, from structures that the learned potential PET-MAD proposed. Each functional has its own relaxations. Of the checks against measurements that bear on such cells, r²SCAN+rVV10 passed 2 and missed 2, as the members' records say. It missed the check of changes with doping and alloying. A doped cell is one arrangement in one shape of cell, either of which can decide the sign of a change. Measured films of about Mg₁₃Be₃O₁₆ have a permittivity of 18 (Lee and others), nearly twice MgO's, which this method misses: r²SCAN+rVV10 gives about 9.6, against MgO's 9.5."], "members": [{"member": "(001)", "note": "By formal charges, its ions' shifts give a polarisation in µC/cm² of 19.2 in r²SCAN+rVV10, 18.6 in PBEsol and 17.9 in the LDA.", "r²SCAN+rVV10": 102.3, "PBEsol": 94.9, "LDA": 97.7}, {"member": "(111)", "note": "By formal charges, its ions' shifts give a polarisation in µC/cm² of 17.8 in r²SCAN+rVV10, 17.1 in PBEsol and 16.5 in the LDA.", "r²SCAN+rVV10": 105.4, "PBEsol": 98.0, "LDA": 100.8}], "agreement": {"margin": 0.8, "all methods": {"on_each_member's_sign": {"agree": 2, "disagree": 0}, "on_each_pair's_order": {"agree": 1, "disagree": 0}}, "PBEsol against r²SCAN+rVV10": {"on_each_member's_sign": {"agree": 2, "disagree": 0}, "on_each_pair's_order": {"agree": 1, "disagree": 0}, "mean_difference": -7.4, "mean_absolute_difference_as_percent_of_the_mean_size": 7.1, "mean_absolute_difference_in_changes_between_members_as_percent_of_their_mean_size": 0.0}, "LDA against r²SCAN+rVV10": {"on_each_member's_sign": {"agree": 2, "disagree": 0}, "on_each_pair's_order": {"agree": 1, "disagree": 0}, "mean_difference": -4.6, "mean_absolute_difference_as_percent_of_the_mean_size": 4.4, "mean_absolute_difference_in_changes_between_members_as_percent_of_their_mean_size": 0.0}}}, {"quantity": "the permittivity between fields of ±1 MV/cm normal to the film", "methods_and_checks": ["DFT in VASP at 0 K, in small ordered cells, from structures that the learned potential PET-MAD proposed. Each functional has its own relaxations. For such cells it has no check against measurements. A doped cell is one arrangement in one shape of cell, either of which can decide the sign of a change."], "members": [{"member": "(001)", "r²SCAN+rVV10": 11.2, "PBEsol": 12.1, "LDA": 11.4}, {"member": "(111)", "r²SCAN+rVV10": 9.21, "PBEsol": 9.86, "LDA": 9.55}], "agreement": {"margin": 0.3, "all methods": {"on_each_member's_sign": {"agree": 2, "disagree": 0}, "on_each_pair's_order": {"agree": 1, "disagree": 0}}, "PBEsol against r²SCAN+rVV10": {"on_each_member's_sign": {"agree": 2, "disagree": 0}, "on_each_pair's_order": {"agree": 1, "disagree": 0}, "mean_difference": 0.775, "mean_absolute_difference_as_percent_of_the_mean_size": 7.6, "mean_absolute_difference_in_changes_between_members_as_percent_of_their_mean_size": 12.6}, "LDA against r²SCAN+rVV10": {"on_each_member's_sign": {"agree": 2, "disagree": 0}, "on_each_pair's_order": {"agree": 1, "disagree": 0}, "mean_difference": 0.27, "mean_absolute_difference_as_percent_of_the_mean_size": 2.6, "mean_absolute_difference_in_changes_between_members_as_percent_of_their_mean_size": 7.0}}}, {"quantity": "the gap, in eV", "methods_and_checks": ["DFT in VASP at 0 K, in small ordered cells, from structures that the learned potential PET-MAD proposed. Each functional has its own relaxations, but for the hybrids and any G₀W₀, which are on the r²SCAN+rVV10 structures. Of the checks against measurements that bear on such cells, HSE06 passed 1 and missed none, as the members' records say. A doped cell is one arrangement in one shape of cell, either of which can decide the sign of a change."], "members": [{"member": "(001)", "r²SCAN+rVV10": 5.77, "PBEsol": 4.71, "LDA": 5.13, "HSE06": 6.71, "dielectric-dependent hybrid": 8.14}, {"member": "(111)", "r²SCAN+rVV10": 5.79, "PBEsol": 4.73, "LDA": 5.14, "HSE06": 6.73, "dielectric-dependent hybrid": 8.17}], "agreement": {"margin": 0.02, "all methods": {"on_each_member's_sign": {"agree": 2, "disagree": 0}, "on_each_pair's_order": {"agree": 0, "disagree": 0, "too_close_to_tell": 1}}, "PBEsol against r²SCAN+rVV10": {"on_each_member's_sign": {"agree": 2, "disagree": 0}, "on_each_pair's_order": {"agree": 0, "disagree": 0, "too_close_to_tell": 1}, "mean_difference": -1.06, "mean_absolute_difference_as_percent_of_the_mean_size": 18.3, "mean_absolute_difference_in_changes_between_members_as_percent_of_their_mean_size": 0.0}, "LDA against r²SCAN+rVV10": {"on_each_member's_sign": {"agree": 2, "disagree": 0}, "on_each_pair's_order": {"agree": 0, "disagree": 0, "too_close_to_tell": 1}, "mean_difference": -0.645, "mean_absolute_difference_as_percent_of_the_mean_size": 11.2, "mean_absolute_difference_in_changes_between_members_as_percent_of_their_mean_size": 50.0}, "HSE06 against r²SCAN+rVV10": {"on_each_member's_sign": {"agree": 2, "disagree": 0}, "on_each_pair's_order": {"agree": 0, "disagree": 0, "too_close_to_tell": 1}, "mean_difference": 0.94, "mean_absolute_difference_as_percent_of_the_mean_size": 16.3, "mean_absolute_difference_in_changes_between_members_as_percent_of_their_mean_size": 0.0}, "dielectric-dependent hybrid against r²SCAN+rVV10": {"on_each_member's_sign": {"agree": 2, "disagree": 0}, "on_each_pair's_order": {"agree": 0, "disagree": 0, "too_close_to_tell": 1}, "mean_difference": 2.38, "mean_absolute_difference_as_percent_of_the_mean_size": 41.1, "mean_absolute_difference_in_changes_between_members_as_percent_of_their_mean_size": 50.0}}}]}